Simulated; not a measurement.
{"series": "On the (10-14) face of a dichloride of the CdCl₂ type, a metal atom takes 1 SCH₃ in exchange for the surface's halide", "what_changes": "the compound", "about": "These values are gathered from the members' own records, and the series may have further members that aren't given here. A pair of members is compared in the methods that have both. The methods disagree on it if two put it in opposite orders, each by more than any stated margin, and it's otherwise too close to tell if one is within that margin. Signs are counted likewise. A percentage is null where the mean size is within the margin. Agreement between methods doesn't show that they're right.", "quantities": [{"quantity": "the energy to take up the last ligand from its acid, in eV", "methods_and_checks": ["A model of a step in thermal atomic layer etching. Materials and reagents are varied systematically, so this pair needn't be a known or workable etch. Each value is the energy of its equation's right side less the left, so a large positive one is a very unfavourable step. What isn't in square brackets is a gas. Each gas is the one written molecule, though some would condense or form dimers, as those of Al and Ga do strongly. Plane-wave PAW DFT, with no zero-point terms. Learned potentials proposed the structures, r²SCAN+rVV10 converged them, and any other method is a single point on those. RPBE has no dispersion term, so can put a state that dispersion binds, as it does a large adsorbed molecule, far too high. This sort missed our check against the temperatures at which chlorosilanes and TiCl₄ begin to etch fluoride powders, which tests only an order. Over 17 cases, the energy of an atom's whole removal from one flat face in r²SCAN+rVV10 put 28 of 38 like pairs (74%) in the measured order, where the mark was 75% and chance gives 50%. Those cases rest on seven slabs, and no other ligand or sort of surface was tested. With two or more ligands on the atom, one search alone can miss a far lower form. "], "members": [{"member": "MgCl₂", "note": "[surface] + CH₃SH → [Mg with 1 SCH₃] + HCl.", "r²SCAN+rVV10": 0.63, "HSE06-D3(BJ)": 0.52, "rev-vdW-DF2": 0.6, "RPBE": 0.81, "ωB97M-V": 0.65}, {"member": "MnCl₂", "note": "[surface] + CH₃SH → [Mn with 1 SCH₃] + HCl.", "r²SCAN+rVV10": 0.36, "HSE06-D3(BJ)": 0.27, "rev-vdW-DF2": 0.28, "RPBE": 0.57, "ωB97M-V": 0.42}, {"member": "NiCl₂", "note": "[surface] + CH₃SH → [Ni with 1 SCH₃] + HCl.", "r²SCAN+rVV10": 0.02, "HSE06-D3(BJ)": 0.0, "rev-vdW-DF2": -0.15, "RPBE": 0.23, "ωB97M-V": 0.16}], "agreement": {"margin": 0.03, "all methods but RPBE": {"on_each_member's_sign": {"agree": 2, "disagree": 1}, "on_each_pair's_order": {"agree": 3, "disagree": 0}}, "all methods": {"on_each_member's_sign": {"agree": 2, "disagree": 1}, "on_each_pair's_order": {"agree": 3, "disagree": 0}}, "HSE06-D3(BJ) against r²SCAN+rVV10": {"on_each_member's_sign": {"agree": 2, "disagree": 0, "too_close_to_tell": 1}, "on_each_pair's_order": {"agree": 3, "disagree": 0}, "mean_difference": -0.0733, "mean_absolute_difference_as_percent_of_the_mean_size": 21.8, "mean_absolute_difference_in_changes_between_members_as_percent_of_their_mean_size": 14.8}, "rev-vdW-DF2 against r²SCAN+rVV10": {"on_each_member's_sign": {"agree": 2, "disagree": 0, "too_close_to_tell": 1}, "on_each_pair's_order": {"agree": 3, "disagree": 0}, "mean_difference": -0.0933, "mean_absolute_difference_as_percent_of_the_mean_size": 27.7, "mean_absolute_difference_in_changes_between_members_as_percent_of_their_mean_size": 23.0}, "ωB97M-V against r²SCAN+rVV10": {"on_each_member's_sign": {"agree": 2, "disagree": 0, "too_close_to_tell": 1}, "on_each_pair's_order": {"agree": 3, "disagree": 0}, "mean_difference": 0.0733, "mean_absolute_difference_as_percent_of_the_mean_size": 21.8, "mean_absolute_difference_in_changes_between_members_as_percent_of_their_mean_size": 19.7}, "RPBE against r²SCAN+rVV10": {"on_each_member's_sign": {"agree": 2, "disagree": 0, "too_close_to_tell": 1}, "on_each_pair's_order": {"agree": 3, "disagree": 0}, "mean_difference": 0.2, "mean_absolute_difference_as_percent_of_the_mean_size": 59.4, "mean_absolute_difference_in_changes_between_members_as_percent_of_their_mean_size": 4.9}}}, {"quantity": "the energy for the atom to leave with its ligands, in eV", "methods_and_checks": ["A model of a step in thermal atomic layer etching. Materials and reagents are varied systematically, so this pair needn't be a known or workable etch. Each value is the energy of its equation's right side less the left, so a large positive one is a very unfavourable step. What isn't in square brackets is a gas. Each gas is the one written molecule, though some would condense or form dimers, as those of Al and Ga do strongly. Plane-wave PAW DFT, with no zero-point terms. Learned potentials proposed the structures, r²SCAN+rVV10 converged them, and any other method is a single point on those. RPBE has no dispersion term, so can put a state that dispersion binds, as it does a large adsorbed molecule, far too high. This sort missed our check against the temperatures at which chlorosilanes and TiCl₄ begin to etch fluoride powders, which tests only an order. Over 17 cases, the energy of an atom's whole removal from one flat face in r²SCAN+rVV10 put 28 of 38 like pairs (74%) in the measured order, where the mark was 75% and chance gives 50%. Those cases rest on seven slabs, and no other ligand or sort of surface was tested. With two or more ligands on the atom, one search alone can miss a far lower form. "], "members": [{"member": "MgCl₂", "note": "[Mg with 1 SCH₃] → [vacancy] + MgCl(SCH₃).", "r²SCAN+rVV10": 3.67, "HSE06-D3(BJ)": 3.82, "rev-vdW-DF2": 3.31, "RPBE": 2.01, "ωB97M-V": 3.65}, {"member": "MnCl₂", "note": "[Mn with 1 SCH₃] → [vacancy] + MnCl(SCH₃).", "r²SCAN+rVV10": 3.17, "HSE06-D3(BJ)": 3.45, "rev-vdW-DF2": 2.68, "RPBE": 1.17, "ωB97M-V": 3.45}, {"member": "NiCl₂", "note": "[Ni with 1 SCH₃] → [vacancy] + NiCl(SCH₃).", "r²SCAN+rVV10": 3.71, "HSE06-D3(BJ)": 3.7, "rev-vdW-DF2": 3.1, "RPBE": 1.39, "ωB97M-V": 3.79}], "agreement": {"margin": 0.03, "all methods but RPBE": {"on_each_member's_sign": {"agree": 3, "disagree": 0}, "on_each_pair's_order": {"agree": 2, "disagree": 1}}, "all methods": {"on_each_member's_sign": {"agree": 3, "disagree": 0}, "on_each_pair's_order": {"agree": 2, "disagree": 1}}, "HSE06-D3(BJ) against r²SCAN+rVV10": {"on_each_member's_sign": {"agree": 3, "disagree": 0}, "on_each_pair's_order": {"agree": 2, "disagree": 1}, "mean_difference": 0.14, "mean_absolute_difference_as_percent_of_the_mean_size": 4.2, "mean_absolute_difference_in_changes_between_members_as_percent_of_their_mean_size": 53.7}, "rev-vdW-DF2 against r²SCAN+rVV10": {"on_each_member's_sign": {"agree": 3, "disagree": 0}, "on_each_pair's_order": {"agree": 2, "disagree": 1}, "mean_difference": -0.487, "mean_absolute_difference_as_percent_of_the_mean_size": 13.8, "mean_absolute_difference_in_changes_between_members_as_percent_of_their_mean_size": 46.3}, "ωB97M-V against r²SCAN+rVV10": {"on_each_member's_sign": {"agree": 3, "disagree": 0}, "on_each_pair's_order": {"agree": 3, "disagree": 0}, "mean_difference": 0.113, "mean_absolute_difference_as_percent_of_the_mean_size": 3.6, "mean_absolute_difference_in_changes_between_members_as_percent_of_their_mean_size": 55.6}, "RPBE against r²SCAN+rVV10": {"on_each_member's_sign": {"agree": 3, "disagree": 0}, "on_each_pair's_order": {"agree": 2, "disagree": 1}, "mean_difference": -1.99, "mean_absolute_difference_as_percent_of_the_mean_size": 56.7, "mean_absolute_difference_in_changes_between_members_as_percent_of_their_mean_size": 122.2}}}, {"quantity": "the energy of the whole removal from this site, in eV", "methods_and_checks": ["A model of a step in thermal atomic layer etching. Materials and reagents are varied systematically, so this pair needn't be a known or workable etch. Each value is the energy of its equation's right side less the left, so a large positive one is a very unfavourable step. What isn't in square brackets is a gas. Each gas is the one written molecule, though some would condense or form dimers, as those of Al and Ga do strongly. Plane-wave PAW DFT, with no zero-point terms. Learned potentials proposed the structures, r²SCAN+rVV10 converged them, and any other method is a single point on those. RPBE has no dispersion term, so can put a state that dispersion binds, as it does a large adsorbed molecule, far too high. This sort missed our check against the temperatures at which chlorosilanes and TiCl₄ begin to etch fluoride powders, which tests only an order. Over 17 cases, the energy of an atom's whole removal from one flat face in r²SCAN+rVV10 put 28 of 38 like pairs (74%) in the measured order, where the mark was 75% and chance gives 50%. Those cases rest on seven slabs, and no other ligand or sort of surface was tested. With two or more ligands on the atom, one search alone can miss a far lower form. "], "members": [{"member": "MgCl₂", "note": "[surface] + CH₃SH → [vacancy] + MgCl(SCH₃) + HCl.", "r²SCAN+rVV10": 4.29, "HSE06-D3(BJ)": 4.33, "rev-vdW-DF2": 3.91, "RPBE": 2.82, "ωB97M-V": 4.29}, {"member": "MnCl₂", "note": "[surface] + CH₃SH → [vacancy] + MnCl(SCH₃) + HCl.", "r²SCAN+rVV10": 3.54, "HSE06-D3(BJ)": 3.73, "rev-vdW-DF2": 2.96, "RPBE": 1.73, "ωB97M-V": 3.86}, {"member": "NiCl₂", "note": "[surface] + CH₃SH → [vacancy] + NiCl(SCH₃) + HCl.", "r²SCAN+rVV10": 3.73, "HSE06-D3(BJ)": 3.7, "rev-vdW-DF2": 2.95, "RPBE": 1.62, "ωB97M-V": 3.95}], "agreement": {"margin": 0.03, "all methods but RPBE": {"on_each_member's_sign": {"agree": 3, "disagree": 0}, "on_each_pair's_order": {"agree": 2, "disagree": 0, "too_close_to_tell": 1}}, "all methods": {"on_each_member's_sign": {"agree": 3, "disagree": 0}, "on_each_pair's_order": {"agree": 2, "disagree": 1}}, "HSE06-D3(BJ) against r²SCAN+rVV10": {"on_each_member's_sign": {"agree": 3, "disagree": 0}, "on_each_pair's_order": {"agree": 2, "disagree": 0, "too_close_to_tell": 1}, "mean_difference": 0.0667, "mean_absolute_difference_as_percent_of_the_mean_size": 2.2, "mean_absolute_difference_in_changes_between_members_as_percent_of_their_mean_size": 29.3}, "rev-vdW-DF2 against r²SCAN+rVV10": {"on_each_member's_sign": {"agree": 3, "disagree": 0}, "on_each_pair's_order": {"agree": 2, "disagree": 0, "too_close_to_tell": 1}, "mean_difference": -0.58, "mean_absolute_difference_as_percent_of_the_mean_size": 15.1, "mean_absolute_difference_in_changes_between_members_as_percent_of_their_mean_size": 53.3}, "ωB97M-V against r²SCAN+rVV10": {"on_each_member's_sign": {"agree": 3, "disagree": 0}, "on_each_pair's_order": {"agree": 3, "disagree": 0}, "mean_difference": 0.18, "mean_absolute_difference_as_percent_of_the_mean_size": 4.7, "mean_absolute_difference_in_changes_between_members_as_percent_of_their_mean_size": 42.7}, "RPBE against r²SCAN+rVV10": {"on_each_member's_sign": {"agree": 3, "disagree": 0}, "on_each_pair's_order": {"agree": 2, "disagree": 1}, "mean_difference": -1.8, "mean_absolute_difference_as_percent_of_the_mean_size": 46.6, "mean_absolute_difference_in_changes_between_members_as_percent_of_their_mean_size": 85.3}}}, {"quantity": "the energy of the whole removal from the bulk crystal, in eV", "methods_and_checks": ["A model of a step in thermal atomic layer etching. Materials and reagents are varied systematically, so this pair needn't be a known or workable etch. Each value is the energy of its equation's right side less the left, so a large positive one is a very unfavourable step. What isn't in square brackets is a gas. Each gas is the one written molecule, though some would condense or form dimers, as those of Al and Ga do strongly. Plane-wave PAW DFT, with no zero-point terms. Learned potentials proposed the structures, r²SCAN+rVV10 converged them, and any other method is a single point on those. RPBE has no dispersion term, so can put a state that dispersion binds, as it does a large adsorbed molecule, far too high. This sort missed our check against the temperatures at which chlorosilanes and TiCl₄ begin to etch fluoride powders, which tests only an order. Over 17 cases, the energy of an atom's whole removal from one flat face in r²SCAN+rVV10 put 28 of 38 like pairs (74%) in the measured order, where the mark was 75% and chance gives 50%. Those cases rest on seven slabs, and no other ligand or sort of surface was tested. With two or more ligands on the atom, one search alone can miss a far lower form. "], "members": [{"member": "MgCl₂", "note": "[Mg's share of the crystal] + CH₃SH → MgCl(SCH₃) + HCl.", "r²SCAN+rVV10": 3.62, "HSE06-D3(BJ)": 3.64, "rev-vdW-DF2": 3.25, "RPBE": 2.36, "ωB97M-V": 3.6}, {"member": "MnCl₂", "note": "[Mn's share of the crystal] + CH₃SH → MnCl(SCH₃) + HCl.", "r²SCAN+rVV10": 3.02, "HSE06-D3(BJ)": 3.13, "rev-vdW-DF2": 2.55, "RPBE": 1.53, "ωB97M-V": 3.24}, {"member": "NiCl₂", "note": "[Ni's share of the crystal] + CH₃SH → NiCl(SCH₃) + HCl.", "r²SCAN+rVV10": 2.92, "HSE06-D3(BJ)": 2.96, "rev-vdW-DF2": 2.23, "RPBE": 1.12, "ωB97M-V": 3.11}], "agreement": {"margin": 0.03, "all methods but RPBE": {"on_each_member's_sign": {"agree": 3, "disagree": 0}, "on_each_pair's_order": {"agree": 3, "disagree": 0}}, "all methods": {"on_each_member's_sign": {"agree": 3, "disagree": 0}, "on_each_pair's_order": {"agree": 3, "disagree": 0}}, "HSE06-D3(BJ) against r²SCAN+rVV10": {"on_each_member's_sign": {"agree": 3, "disagree": 0}, "on_each_pair's_order": {"agree": 3, "disagree": 0}, "mean_difference": 0.0567, "mean_absolute_difference_as_percent_of_the_mean_size": 1.8, "mean_absolute_difference_in_changes_between_members_as_percent_of_their_mean_size": 12.9}, "rev-vdW-DF2 against r²SCAN+rVV10": {"on_each_member's_sign": {"agree": 3, "disagree": 0}, "on_each_pair's_order": {"agree": 3, "disagree": 0}, "mean_difference": -0.51, "mean_absolute_difference_as_percent_of_the_mean_size": 16.0, "mean_absolute_difference_in_changes_between_members_as_percent_of_their_mean_size": 45.7}, "ωB97M-V against r²SCAN+rVV10": {"on_each_member's_sign": {"agree": 3, "disagree": 0}, "on_each_pair's_order": {"agree": 3, "disagree": 0}, "mean_difference": 0.13, "mean_absolute_difference_as_percent_of_the_mean_size": 4.5, "mean_absolute_difference_in_changes_between_members_as_percent_of_their_mean_size": 34.3}, "RPBE against r²SCAN+rVV10": {"on_each_member's_sign": {"agree": 3, "disagree": 0}, "on_each_pair's_order": {"agree": 3, "disagree": 0}, "mean_difference": -1.52, "mean_absolute_difference_as_percent_of_the_mean_size": 47.6, "mean_absolute_difference_in_changes_between_members_as_percent_of_their_mean_size": 77.1}}}]}